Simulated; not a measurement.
{"formula": "Bi12GeO20", "space_group": "I23", "property": "the elastic constants, and the bulk, shear and Young's moduli, in HSE06", "method": {"name": "small strains in HSE06, starting from the crystal as relaxed in HSE06", "program": "dft", "run_in": "HSE06", "as_run": ["The DFT code strained the relaxed crystal in HSE06. Its stresses are corrected for a coarse k-mesh by runs of r²SCAN."], "in_general": "The crystal is relaxed in HSE06, with D3 dispersion if its ground state is in HSE06+D3 or has layers, chains or molecules, and strained slightly along each independent direction, in its magnetic order. Each cell's atoms are relaxed on a coarse k-mesh, and r²SCAN's change of stress on a fine one corrects for that, except in magnetic, correlated or nearly gapless insulators. The moduli are Hill's means at 0 K. The DFT code relaxes the crystal and each strained cell's atoms, and gives the stresses. Our own scripts combine them and fit the constants."}, "notes": ["The DFT code strained the relaxed crystal in HSE06. Its stresses are corrected for a coarse k-mesh by runs of r²SCAN."], "values": {"bulk_modulus_in_HSE06_in_GPa": 57, "shear_modulus_in_HSE06_in_GPa": 29, "Young's_modulus_in_HSE06_in_GPa": 74}, "structure": {"cell": {"a": 10.214}, "sites": [["Bi", "24f", 0.0177, 0.1766, 0.6817], ["Ge", "2a", 0, 0, 0], ["O", "8c", 0.1, 0.1, 0.1], ["O", "8c", 0.306, 0.306, 0.306], ["O", "24f", 0.0133, 0.3658, 0.2558]], "relaxed_in": "HSE06", "starting_structure": "a measured one from the Crystallography Open Database"}, "notes_on_the_results": {"notes": ["Elastic constants in GPa (atoms relaxed under strains of about 1%): C₁₁ = 119, C₁₂ = 26.1, C₄₄ = 20.9.", "A polycrystal, by Hill's mean: bulk modulus 56.9 GPa, shear modulus 28.9 GPa, Young's modulus 74.2 GPa, Poisson's ratio 0.28.", "Held at HSE06's lattice and not its own, and with its atoms relaxed, r²SCAN gives a bulk modulus of 59.9 GPa and a shear modulus of 31.8 GPa."]}, "run_times": {"this_calculation": ["r²SCAN relaxation in a fixed cell for the elastic constants, 3 runs (33 atoms, 32 k-points): from 1.9 min (10 steps) to 3.2 min (7 steps) on 16 vCPUs, summing to 7.1 min.", "HSE06 relaxation in a fixed cell for the elastic constants, 2 runs (33 atoms, 2×2×2 k-mesh): 6.0 min (6 steps) and 14 min (9 steps) on 16 vCPUs.", "r²SCAN single point for the elastic constants, 2 runs (33 atoms, 2×2×2 k-mesh): 12 s each on 4 vCPUs (AMD EPYC).", "r²SCAN single point for the elastic constants, 2 runs (33 atoms, 32 k-points): 9 to 12 s each on 16 vCPUs (AMD EPYC).", "Together these used 7.3 vCPU-hours."]}}